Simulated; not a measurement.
{"formula": "Ba5V3O12F", "space_group": "P6_3/m", "property": "point defect", "of": {"defect": "K on Ba's site", "site": ["Ba", "4f", "1/3", "2/3", 0.0006]}, "method": {"name": "r²SCAN supercell at one k-point, searched from several starting structures in PBEsol, corrected for its size, and set against HSE06's band edges", "program": "VASP 6.6.1, with our DFT code for the band edges and the permittivity, and pydefect 0.10.1 for the correction", "known_error": "Twenty-four acceptors' levels were 0.26 eV from measured ones on average, and mostly too deep; formation energies were 0.5 eV off for Schottky and Frenkel pairs, nearly all in halides, and a like calculation of neutral oxygen vacancies was 0.8 eV off."}, "notes": ["Charges from +1 to −1 were calculated, in a supercell of 84 atoms whose images lie 10.4 Å apart. There, at one mean-value k-point, away from Γ, VASP relaxed nine defect structures with PBEsol, and then, with r²SCAN, the best at each charge that the defect held. A relaxation stops, often at its first step in the second functional, once it is predicted to gain under 4 meV more in the first or 8 meV in the second, and that gain is counted. One that runs out of steps may have up to 50 meV left. The size correction (after Kumagai and Oba) uses a static permittivity of 10.0 to 10.6 by axis. Of two sites it is on the one that is lowest at a charge of −1, by 0.13 eV in PBEsol. Its other charges were started only there, and on another site its levels may differ.", "Only the nearest neighbours are listed, so longer bonds may be left out.", "The remaining notes are on the crystal's structure and ground state.", "In our tests on thirteen oxides of pentavalent V, the gap in r²SCAN was from 13% narrower than the measured one to 30% wider, and more often wider."], "caution": "Some of these results are doubtful; see the notes after them.", "structure": {"cell": {"a": 10.448, "c": 7.871}, "sites": [["Ba", "4f", "1/3", "2/3", 0.0006], ["Ba", "6h", 0.0151, 0.2552, 0.25], ["V", "6h", 0.4015, 0.3677, 0.25], ["O", "6h", 0.1549, 0.6739, 0.25], ["O", "6h", 0.5339, 0.1249, 0.25], ["O", "12i", 0.0918, 0.3466, 0.5765], ["F", "2a", 0, 0, 0.25]], "relaxed_in": "r²SCAN", "starting_structure": "a calculated one from the Materials Cloud three-dimensional crystals database, as copied in the data set Massive Atomic Diversity"}, "values": {"stable_charges": null, "transition_levels": null, "formation_energy_with_fermi_level_at_valence_band_top_eV": null, "formation_energy_with_fermi_level_in_mid_gap_eV": null}, "ground_state": {"method": "r²SCAN", "program": "our DFT code", "energy_above_hull_meV_per_atom": 0, "magnetic_order": "none"}, "notes_on_the_results": {"notes": ["The band edges are HSE06's, by our DFT code, 5.7 eV apart. Aligned by the mean electrostatic potential, HSE06's valence-band top lies 0.71 eV below r²SCAN's, and its conduction-band bottom 0.56 eV above r²SCAN's, whose gap is 4.41 eV with the supercell's settings. Unless it is said below, a deep level stays put while those edges move, so its depth changes by that edge's shift.", "The defect's levels aren't settled, since at a charge of +1 a run didn't finish or didn't settle.", "The study goes on without counting those runs of the defect, so none of the numbers below is settled. As the Fermi level rises through the gap, the defect's charge goes from 0 to −1. (0/−1) lies 1.11 eV above the valence-band top and 4.57 eV below the conduction-band bottom: its hole traps itself on and around one O (one with 2 Ba, 1 K and 1 V neighbours). That comes from the closed shell's own orbital, counted from the band edge, which avoids the self-interaction that spreads such a carrier. This level moves with that edge, so HSE06's shift is no part of its depth.", "At a charge of −1, it has 9 O at 2.77 to 3.28 Å, where Ba had 9 O at 2.73 to 3.08 Å. At a charge of 0 the defect has the trapped hole. 46% of its orbital is on one O, with 44% in all on two more O nearby. The first O's bond to V, of 1.71 Å, lengthens by 0.02 Å, its 2 bonds to Ba, of 2.68 to 2.76 Å, lengthen by between 0.11 and 0.14 Å, and its bond to K, of 3.28 Å, shortens by 0.03 Å.", "Formation energy, not settled: 0.00 eV with the Fermi level in mid-gap (1.73 eV at the valence-band top and −2.84 eV at the conduction-band bottom), under the conditions of growth that favour the defect most, with chemical potentials, counted from the elements at 0 K, of −2.82 eV for K and −6.28 eV for Ba, in equilibrium with O₂ gas at 1000 K and 1 bar, solid BaF₂ from the Materials Project, solid Ba₂V₂O₇ from the Materials Project and solid KBaVO₄ from the Materials Project. Where the energy is below zero, the defect would form until it had moved the Fermi level.", "At a charge of 0 the defect can capture an electron from the conduction-band bottom, which frees 4.57 eV. Its luminescence isn't settled, since its levels aren't, so these numbers are only for information. The atoms then move, by 3.7 amu^½ Å in mass-weighted distance, and give 0.80 eV to phonons, so the emission peaks at 3.77 eV. Of that relaxation, 0.29 eV is the correction for the cell's size, mostly for the ions' polarisation beyond it. The motion and its forces are only those within the cell. By the forces that set off that motion, the phonons' mean energy is 58 meV, and so the Huang–Rhys factor is 14. That makes the band 0.51 eV wide at half its height in the cold, and 0.56 eV at 300 K. The two states' parabolas cross 4.4 eV up, which is the classical barrier to capture without light. Any error in HSE06's gap passes into these energies.", "At a charge of +1 at least one starting structure didn't settle, or rearranged the whole cell, and is left out."]}, "run_times": {"this_property": ["Our DFT code, r²SCAN single point (42 atoms, 3×3×3 k-mesh): 34 s on 4 vCPUs (Intel Xeon).", "Our DFT code, HSE06 single point with band energies (42 atoms, 12 k-points, bands at 2 k-points): 5.6 min on 16 vCPUs (Intel Xeon).", "Our DFT code, r²SCAN single point with band energies (42 atoms, 36 k-points, bands at 4 k-points): 8 s on 16 vCPUs (AMD EPYC).", "Our DFT code, r²SCAN DFPT Γ-point phonons, permittivity and Born charges with their ground state (42 atoms, 3×3×3 k-mesh, further k-points of its own for the field's response): 3.0 min on 16 vCPUs (AMD EPYC).", "pydefect, finite-size charge corrections, 19 runs: 2 to 6 s each on 4 vCPUs, summing to 58 s.", "Its runs, timed or not, include those on the perfect crystal, and any on an element, but not those behind its hull of competing phases."]}}